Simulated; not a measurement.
{"formula": "Sr2Ni9Ge", "space_group": "Cmmm", "property": "relaxed structure and formation energy", "method": {"name": "r²SCAN", "program": "dft", "known_error": "On magnetic metals in our tests, it missed measured formation enthalpies by 0.08 eV per atom and volumes by 2% on average. Its competing phases and elements may have used any of our builds. Put on one zero, their energies agreed within 0.13 meV per atom in nine of ten, but about one magnetic run in fifty ended in another state."}, "notes": ["A learned potential took the relaxation's first steps, and DFT finished it. No distortion of lower symmetry was looked for, except any that an order of spins or orbitals brings, so the crystal may be unstable against one.", "The hull is built from a list of measured and predicted phases of these elements, in the same method. Most of those were relaxed by a learned potential and then loosely by DFT, which in a few left the potential's cell as it was.", "In our tests the cohesive energies of 22 transition metals missed by 0.4 eV per atom on average, and a compound carries its elements' errors in proportion.", "The states at the Fermi level are averaged over about 0.1 eV.", "A label such as Ni1 counts that element's sites, in the structure's order.", "The formation energy is relative to fcc Sr (ferromagnetic in r²SCAN, unlike the real metal; the moments lower that metal by about 8 meV per Sr atom), ferromagnetic fcc Ni and diamond Ge.", "Our list of phases has no other structure of this formula, so none was compared.", "r²SCAN can give a metal moments that are too large, or that the real one lacks, and can choose the wrong order."], "caution": "Some of these results are doubtful; see the notes after them.", "structure": {"cell": {"a": 5.097, "b": 8.631, "c": 7.829}, "sites": [["Sr", "4k", 0, 0, 0.2408], ["Ni", "2b", 0.5, 0, 0], ["Ni", "4e", 0.25, 0.25, 0], ["Ni", "4f", 0.25, 0.25, 0.5], ["Ni", "8n", 0, 0.3348, 0.2484], ["Ge", "2c", 0.5, 0, 0.5]], "relaxed_in": "r²SCAN", "before_relaxation": {"source": "a calculated one, made by putting other elements into a structure from the Materials Project or the Crystallography Open Database and relaxing it with the learned potential PET-OMat", "space_group": "Cmmm", "cell": {"a": 5.148, "b": 8.674, "c": 7.869}, "sites": [["Sr", "4k", 0, 0, 0.2391], ["Ni", "2b", 0.5, 0, 0], ["Ni", "4e", 0.25, 0.25, 0], ["Ni", "4f", 0.25, 0.25, 0.5], ["Ni", "8n", 0, 0.3367, 0.2499], ["Ge", "2c", 0.5, 0, 0.5]]}}, "values": {"formation_energy_eV_per_atom": -0.084, "energy_above_hull_meV_per_atom": 78, "cohesive_energy_eV_per_atom": 4.2, "band_gap_eV": 0.0, "states_at_fermi_level_per_eV_per_atom": 0.73, "unenhanced_sommerfeld_coefficient_mJ_per_K2_per_mol_of_atoms": 1.72, "density_g_per_cm3": 7.48, "volume_Å3_per_atom": 14.35, "magnetic_order": "ferromagnetic", "kind_of_order_is_decided_in_this_method": false, "net_moment_μB_per_formula_unit": 2.93, "dimensions_of_bonding": 3, "is_polar": false, "nearest_neighbours_Å": {"Ni–Ni": 2.41, "Ni–Ge": 2.43, "Sr–Ni": 2.89}, "neighbours": {"Sr": "16 Ni at 2.89 to 3.22 Å and 2 Ge at 3.26 Å", "Ni1": "8 Ni (4 at 2.41 and 4 at 2.51 Å) and 4 Sr at 3.17 Å [icosahedron]", "Ni2": "8 Ni (4 at 2.44, 2 at 2.51 and 2 at 2.55 Å) and 4 Sr at 3.14 Å [icosahedron]", "Ni3": "6 Ni (4 at 2.46 and 2 at 2.55 Å), 2 Ge at 2.51 Å and 4 Sr at 3.22 Å [icosahedron]", "Ni4": "8 Ni (5 at 2.41 to 2.46 and 3 at 2.85 to 2.94 Å), 1 Ge at 2.43 Å and 3 Sr (1 at 2.89 and 2 at 2.92 Å)", "Ge": "8 Ni (4 at 2.43 and 4 at 2.51 Å) and 4 Sr at 3.26 Å [icosahedron]"}, "shortest_distances_of_other_pairs_Å": {"Sr–Sr": 3.77}, "lowest_mixture_of_other_formulas": [{"formula": "Ni", "share_of_atoms": 0.75}, {"formula": "Sr2Ge", "space_group": "Pnma", "share_of_atoms": 0.25, "formation_energy_eV_per_atom": -0.649, "structure_is_from": "the Materials Project"}], "energy_above_that_mixture_meV_per_atom": 78}, "notes_on_the_results": {"notes": ["The magnetic order is undecided, since the lowest states are too close to rank with confidence."]}, "run_times": {"relaxation_and_ground_state": ["The learned potential PET-OMat, first guess at the structure, which DFT may not use (12 atoms): 10 s on 4 vCPUs (Intel Xeon).", "r²SCAN single point, 15 runs: from 7 s (12 atoms, 180 k-points, light settings) to 5.3 min (12 atoms, 600 k-points, spin-polarised) on 4 vCPUs, summing to 21 min.", "r²SCAN single point, 3 runs (24 atoms, spin-polarised, light settings): from 22 s to 39 s (both of those: 96 k-points) on 16 vCPUs, summing to 89 s.", "r²SCAN relaxation (12 atoms, 240 k-points, spin-polarised, 6 steps): 4 s on one H100 GPU.", "r²SCAN single point, 47 runs (spin-polarised, light settings): from 49 s to 8.4 min (both of those: 12 atoms, 180 k-points) on 4 vCPUs, summing to 2.5 h.", "r²SCAN single point, 6 runs (12 atoms, 180 k-points, spin-polarised, light settings): 14 s to 9.5 min each on 16 vCPUs, summing to 14 min.", "r²SCAN single point, 2 runs (12 atoms, 180 k-points, spin-polarised, light settings): 10 to 30 s each on one H100 GPU.", "r²SCAN single point, with its SCF unconverged (12 atoms, 180 k-points, spin-polarised, light settings): 44 min on 4 vCPUs (AMD EPYC 7R43).", "r²SCAN single point with band energies (12 atoms, 600 k-points, bands at 223 k-points, spin-polarised): 4 s on one H100 GPU.", "Together these used 18 vCPU-hours and 48 s of an H100."]}}